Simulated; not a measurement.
{"formula": "Pb2Ir2O7", "space_group": "Fd-3m", "property": "Bader charges", "method": {"name": "r²SCAN, with Bader's analysis of the density", "program": "our DFT code", "known_error": "In our tests on over 100 crystals, our DFT code's and VASP's mean charges of an element differed by 0.01 e in the median, and by about 0.3 e at most, in perchlorates, where our DFT code's match a calculation with all the electrons."}, "notes": ["Sites are numbered by element in the order of the structure's list, and are given only where an element's atoms differ by 0.05 e or more.", "A Bader charge is not an oxidation state: in a salt it's usually smaller, and in an alloy it also counts how the atoms share the space.", "Our own script averages the atoms' charges, and gives any maximum of the density on a bond between two like atoms of a non-metal or metalloid to those atoms.", "The values leave out spin–orbit coupling."], "caution": "The crystal's structure or ground state is in some doubt; see the notes after the results.", "values": {"mean_charges_e": {"Pb": 1.73, "Ir": 1.82, "O": -1.01}, "charges_of_unlike_sites_e": {"O1": -1.15, "O2": -0.99}, "mean_basin_volumes_Å3": {"Pb": 16.4, "Ir": 12.4, "O": 11.1}}, "structure": {"origin_choice": 2, "cell": {"a": 10.273}, "sites": [["Pb", "16c", 0, 0, 0], ["Ir", "16d", 0.5, 0.5, 0.5], ["O", "8a", 0.125, 0.125, 0.125], ["O", "48f", 0.4207, 0.125, 0.125]], "relaxed_in": "r²SCAN", "starting_structure": "a calculated one from the Alexandria database"}, "ground_state": {"method": "r²SCAN", "program": "our DFT code", "energy_above_hull_meV_per_atom": 0, "magnetic_order": "none"}, "notes_on_the_results": {"notes": ["The remaining notes are on the crystal's structure and ground state.", "In r²SCAN, a gap as narrow as this crystal's is often half the real one, or less."]}, "run_times": {"this_property": ["Our DFT code, r²SCAN single point with Bader charges (22 atoms, 5×5×5 k-mesh): 34 s on 4 vCPUs (Intel Xeon)."]}}